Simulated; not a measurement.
{"formula": "C7H6ClNS", "space_group": "P2_1/c", "property": "Bader charges", "method": {"name": "r²SCAN+rVV10, with Bader's analysis of the density", "program": "our DFT code", "known_error": "In our tests on over 100 crystals, our DFT code's and VASP's mean charges of an element differed by 0.01 e in the median, and by about 0.3 e at most, in perchlorates, where our DFT code's match a calculation with all the electrons."}, "notes": ["Sites are numbered by element in the order of the structure's list, and are given only where an element's atoms differ by 0.05 e or more.", "A Bader charge is not an oxidation state: in a salt it's usually smaller, and in an alloy it also counts how the atoms share the space.", "Our own script averages the atoms' charges, and gives any maximum of the density on a bond between two like atoms of a non-metal or metalloid to those atoms.", "The remaining notes are on the crystal's structure and ground state.", "In a crystal of molecules, the gap in r²SCAN+rVV10 was typically 35 to 45% narrower than by G₀W₀ in our tests."], "structure": {"cell": {"a": 7.777, "b": 9.097, "c": 10.642, "beta": 99.13}, "sites": [["C", "4e", 0.106, 0.0709, 0.3665], ["C", "4e", 0.1647, 0.1712, 0.4621], ["C", "4e", 0.1632, 0.5733, 0.88], ["C", "4e", 0.2783, 0.1297, 0.5706], ["C", "4e", 0.2793, 0.618, 0.9874], ["C", "4e", 0.3354, 0.5144, 0.0822], ["C", "4e", 0.3447, 0.7297, 0.4987], ["H", "4e", 0.0153, 0.1041, 0.2833], ["H", "4e", 0.1137, 0.6514, 0.8063], ["H", "4e", 0.3224, 0.2098, 0.644], ["H", "4e", 0.3356, 0.7115, 0.3063], ["H", "4e", 0.397, 0.5535, 0.3948], ["H", "4e", 0.4294, 0.5474, 0.1636], ["N", "4e", 0.3437, 0.6563, 0.391], ["S", "4e", 0.4155, 0.6509, 0.6404], ["Cl", "4e", 0.0938, 0.1484, 0.9473]], "relaxed_in": "r²SCAN+rVV10", "starting_structure": "a measured one from the Crystallography Open Database"}, "values": {"mean_charges_e": {"C": 0.05, "H": 0.21, "N": -1.3, "S": -0.06, "Cl": -0.24}, "charges_of_unlike_sites_e": {"C1": 0.03, "C2": 0.04, "C3": -0.02, "C4": 0.02, "C5": 0.0, "C6": -0.02, "C7": 0.3, "H1": 0.08, "H2": 0.07, "H3": 0.09, "H4": 0.46, "H5": 0.47, "H6": 0.08}, "mean_basin_volumes_Å3": {"C": 10.3, "H": 5.5, "N": 16.2, "S": 31.1, "Cl": 31.5}}, "ground_state": {"method": "r²SCAN+rVV10", "program": "our DFT code", "energy_above_hull_meV_per_atom": 245, "magnetic_order": "none"}, "notes_on_the_results": {"notes": ["The remaining notes are on the crystal's structure and ground state.", "Its volume ends 7% smaller than in the measured structure from which it began. The calculation leaves out thermal and zero-point expansion."]}, "run_times": {"this_property": ["Our DFT code, r²SCAN+rVV10 single point with Bader charges (64 atoms, 48 k-points): 50 s on 16 vCPUs (Intel Xeon)."]}}